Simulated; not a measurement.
{"formula": "LaIr2Ga3", "space_group": "Cmcm", "property": "orbital make-up of the electronic states", "method": {"name": "r²SCAN, with Löwdin's projections of the states", "program": "our DFT code", "known_error": "In our tests on 61 crystals, our DFT code and VASP agreed within 0.05 eV on a centre and 1 point on a share nine times in ten, but another choice of orbitals often changes a share by 10 to 60% of itself, and typically moves a centre by 0.1 eV, or by 0.3 for an early metal's d and 0.7 for a metal's p."}, "notes": ["Our DFT code projects the states on free atoms' orbitals, made orthogonal by Löwdin's method, and our own script averages over energy, so counts and shares are approximate.", "A shell's centre is the mean energy of the middle 80% of its filled states, over all its element's atoms, and its marks are the means around their 10% and 90% points. Its count includes its share of the bonds, so a formally empty shell has one too.", "Energies are from the Fermi level, and states are counted down to −12 eV, or −17 for La 5d, Ga 4s and Ga 4p. A shell may have gaps between its marks, so its centre is a mean and needn't be a level. Weight in a distant band can pull a mark far out, and the centre too.", "Densities of states are of both spins, and are converged to about 5%, except beside narrow peaks and in dips. Those at the Fermi level are averaged over about 0.1 eV, so beside a steep edge they take in its tail.", "The rest of the states lies in shells that aren't named, such as most elements' outer s, or in no orbital, as between the atoms. Most metals' empty p shells aren't projected on, so their neighbours' counts and shares take in part of that weight.", "The d shell of La is wide enough to take in part of the neighbours' states, so its weight in the filled states and at the Fermi level can be too high.", "The f shell of La is empty in the free atom, so its count is mixed in from other states, and its weight in the filled states and at the Fermi level depends much on the projection.", "These states are calculated without spin–orbit coupling, which would split Ir 5d."], "values": {"filled_shells": {"La 5d": {"electrons_per_atom": 2.1, "centre_eV": -2.64, "lower_mark_eV": -7.3, "upper_mark_eV": -0.4}, "La 4f": {"electrons_per_atom": 0.2, "centre_eV": -1.81, "lower_mark_eV": -5.0, "upper_mark_eV": -0.2}, "Ir 5d": {"electrons_per_atom": 8.0, "centre_eV": -2.97, "lower_mark_eV": -5.4, "upper_mark_eV": -1.1}, "Ga 4s": {"electrons_per_atom": 1.0, "centre_eV": -7.33, "lower_mark_eV": -9.9, "upper_mark_eV": -3.1}, "Ga 4p": {"electrons_per_atom": 2.1, "centre_eV": -3.76, "lower_mark_eV": -7.9, "upper_mark_eV": -0.9}}, "states_at_the_fermi_level_per_eV_per_atom": 0.43, "mean_states_per_eV_per_atom_in_ranges_from_the_fermi_level": {"−1.5 to 0 eV": 0.54, "−0.3 to 0 eV": 0.4, "0 to 0.3 eV": 0.41, "0 to 1.5 eV": 0.44}, "shares_at_the_fermi_level_percent": {"Ir 5d": 34, "Ga 4p": 29, "La 5d": 23, "La 4f": 4, "Ga 4s": 3, "the rest": 7}, "states_at_the_fermi_level_per_eV_per_atom_of_its_element": {"La 5d": 0.59, "La 4f": 0.095, "Ir 5d": 0.44, "Ga 4s": 0.03, "Ga 4p": 0.25}}, "structure": {"cell": {"a": 9.779, "b": 7.917, "c": 5.666}, "sites": [["La", "4c", 0, 0.1537, 0.25], ["Ir", "8e", 0.2889, 0, 0], ["Ga", "4c", 0, 0.5473, 0.25], ["Ga", "8g", 0.177, 0.7818, 0.25]], "relaxed_in": "r²SCAN", "starting_structure": "a calculated one from the Alexandria database"}, "ground_state": {"method": "r²SCAN", "program": "our DFT code", "energy_above_hull_meV_per_atom": 30, "magnetic_order": "none"}, "notes_on_the_results": {"notes": ["Within 1.5 eV of the Fermi level the density of states, per eV and atom and averaged over about 0.1 eV, is highest (0.83) at −1.45 eV. Within 1.5 eV of the Fermi level it is lowest (0.33) at +0.40 eV."]}, "run_times": {"this_property": ["Our DFT code, r²SCAN single point with density of states (12 atoms, 252 k-points, 1,452-point k-mesh for the density of states): 39 s on 16 vCPUs (AMD EPYC)."]}}